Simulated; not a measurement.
{"material": "Pt(111) on BiOCl(001) (matlockite structure)", "family": "metal films on oxides and halides", "design": {"metal": "Pt(111)", "substrate": "BiOCl(001)"}, "interface": "Pt(111) on BiOCl(001) (matlockite structure)", "metal_structure": "fcc", "model": "A clean film on a clean face, at 0 K. It is strained to a common cell with at least six of its atoms to a layer, and never to a smaller one or a multiple of that, even where the two lattices match, so it usually meets the face at many different sites. The work of adhesion is the work to part them, or twice the metal's surface energy if that is less. The contact angle follows from it by the Young–Dupré equation.", "method": "r²SCAN+rVV10 with PAW at 450 eV, in the DFT code. The learned potential PET-MAD searched for the face's reconstruction and the film's placing, and DFT relaxed the lowest that it found, with the ceramic's lower half held and the film's outer layers rigid. There is no dipole correction. Each material's crystal and surface energy, and an insulator's band edges, were calculated once beforehand, and aren't among this design's timed runs.", "check_against_measurements": {"summary": "The work of adhesion was compared with published wetting, mostly read at second hand (Harding 1970, Ogino 1973, Li 1992, Gladkikh 2015, and others). Nearly all is of liquid drops, whose works were divided by 0.78, the median ratio of the liquids' measured tensions to the calculated surface energies. On 46 pairs, changes were 0.73 J/m² off, against 0.84 for predicting none, but changes of substrate alone were no better than predicting none, and Fe, Co and Ni on silica came out about 1 J/m² too low. So the least change is supported only for a change of metal. A single contact angle, fitted to all pairs, does better, at 0.60. Pairs that reacted in the laboratory were left out, though some are allowed here, such as Ti on MgO. The angle was not scored, and the height and the barrier are unchecked. Three pairs that were found later, on Y₂O₃ and BaTiO₃, were missed by 0.4 to 0.6 J/m², and leave those figures nearly as they are. Only 16 of the listed crystals were compared, so the rest are unchecked, as are films of Sb, Bi and compounds.", "properties": {"work of adhesion": {"bar": "missed, with an error in a change of 0.73 J/m² where at most 0.45 was allowed, and 73% of signs right where 80% were needed", "least_change_taken_as_resolved": "0.8 J/m²"}}, "failed": {"a work of adhesion's change between two substrates": "an error in a change of 0.68 J/m², against a bar of 0.45 and 0.60 for predicting no change"}}, "known_limit": "The work to part is the strained film's, while the metal's surface energy is the unstrained one. The contact angle, the cap on the work of adhesion and any interface energy therefore mix the two, and may be biased where the strain changes the film's area by over 5%, as it does in this cell. The size of that bias wasn't calculated.", "warnings": ["A barrier below about 1 eV may be no barrier at all, since r²SCAN's Fermi level stops near its own conduction edge, which lies up to 0.8 eV below HSE06's.", "There is no spin–orbit coupling, which weakens the bonds of metallic bismuth, and lowers the conduction edge of a compound of lead or bismuth."], "work_of_adhesion_J_per_m2": 0.49, "work_to_part_J_per_m2": 0.49, "work_to_part_before_sides_relax_J_per_m2": 0.5, "work_to_part_by_PET_MAD_J_per_m2": 0.12, "given_back_as_sides_relax_J_per_m2": {"film": 0.0, "ceramic": 0.01}, "contact_angle_degrees": 140, "metal_surface_energy_J_per_m2": 2.1, "ceramic_surface_energy_mean_of_both_faces_J_per_m2": 0.21, "first_layer_above_highest_ceramic_atom_angstrom": 2.94, "first_layer_to_nearest_ceramic_atom": {"Pt–Cl": {"least_angstrom": 2.91, "mean_angstrom": 3.39, "film_atoms": 12, "film_atoms_near_the_least": 3, "near_means_within_angstrom": 0.35}, "Pt–Bi": {"least_angstrom": 4.33, "mean_angstrom": 4.63, "film_atoms": 12, "film_atoms_near_the_least": 8, "near_means_within_angstrom": 0.35}, "Pt–O": {"least_angstrom": 5.62, "mean_angstrom": 5.73, "film_atoms": 12, "film_atoms_near_the_least": 12, "near_means_within_angstrom": 0.35}}, "in_the_top_angstrom_of_a_cell_of_the_bare_face": "1 Cl", "area_angstrom2": 75.5, "film_principal_strains": [-0.0099, -0.0473], "angle_as_laid_between_film_shortest_in_plane_bond_and_face_shortest_repeat_degrees": 14.0, "k_mesh": [5, 2, 1], "electron_barrier_with_HSE06_edges_eV": 0.58, "ceramic_HSE06_gap_on_its_mesh_eV": 3.64, "barrier_range_over_the_middle_atoms_eV": 0.15, "barrier_definition": "The bulk's HSE06 conduction edge, lined up on the electrostatic potential at the slab's middle atoms, less the slab's r²SCAN+rVV10 Fermi level. The range is the span of those atoms' line-ups. That span is between single sites of a thin, relaxed slab, and isn't the mean's error. In 173 test designs the innermost atoms alone moved the mean by at most about 0.25 eV.", "bulk_HSE06_and_r2SCAN_edges_seconds_on_16_CPUs": 21, "crystals": ["BiOCl is indexed in P4/nmm, with a = 3.887 Å, c = 7.375 Å, as DFT relaxed it. It started from the Crystallography Open Database's entry 4509949, which PET-MAD relaxed first."], "structure_relaxed_by_PET_MAD": {"cell_angstrom": [[3.887, 3.887, 0.0], [-7.774, 11.661, 0.0], [0.0, 0.0, 33.855]], "elements": ["Cl", "Cl", "Cl", "Cl", "Cl", "Bi", "Bi", "Bi", "Bi", "Bi", "O", "O", "O", "O", "O", "O", "O", "O", "O", "O", "Bi", "Bi", "Bi", "Bi", "Bi", "Cl", "Cl", "Cl", "Cl", "Cl", "Cl", "Cl", "Cl", "Cl", "Cl", "Bi", "Bi", "Bi", "Bi", "Bi", "O", "O", "O", "O", "O", "O", "O", "O", "O", "O", "Bi", "Bi", "Bi", "Bi", "Bi", "Cl", "Cl", "Cl", "Cl", "Cl", "Pt", "Pt", "Pt", "Pt", "Pt", "Pt", "Pt", "Pt", "Pt", "Pt", "Pt", "Pt", "Pt", "Pt", "Pt", "Pt", "Pt", "Pt", "Pt", "Pt", "Pt", "Pt", "Pt", "Pt", "Pt", "Pt", "Pt", "Pt", "Pt", "Pt", "Pt", "Pt", "Pt", "Pt", "Pt", "Pt", "Pt", "Pt", "Pt", "Pt", "Pt", "Pt", "Pt", "Pt", "Pt", "Pt", "Pt", "Pt"], "positions_angstrom": [[-1.946, 7.771, 5.5], [-1.946, 11.658, 5.5], [-5.833, 11.658, 5.5], [1.941, 3.884, 5.5], [-1.946, 3.884, 5.5], [-3.888, 9.715, 6.869], [-3.888, 13.602, 6.869], [-0.002, 1.941, 6.869], [-0.002, 5.828, 6.869], [-0.002, 9.715, 6.869], [-3.888, 7.771, 8.122], [-3.888, 11.658, 8.122], [-3.888, 15.545, 8.122], [-0.002, 3.884, 8.122], [-0.002, 7.771, 8.122], [-1.945, 9.715, 8.122], [-5.832, 9.715, 8.122], [-5.832, 13.602, 8.122], [1.942, 5.828, 8.122], [-1.945, 5.828, 8.122], [-1.946, 7.771, 9.376], [-1.946, 11.658, 9.376], [-5.833, 11.658, 9.376], [1.941, 3.884, 9.376], [-1.946, 3.884, 9.376], [-3.887, 9.717, 10.712], [-3.887, 13.604, 10.712], [-0.0, 1.943, 10.712], [0.0, 5.83, 10.712], [-3.887, 5.83, 10.712], [-1.948, 7.763, 13.09], [-1.952, 11.649, 13.085], [-5.835, 11.654, 13.085], [1.934, 3.878, 13.086], [-1.952, 3.88, 13.089], [-3.9, 9.707, 14.402], [-3.903, 13.589, 14.403], [-0.016, 1.936, 14.404], [-0.015, 5.82, 14.411], [-0.015, 9.706, 14.412], [-3.897, 7.769, 15.686], [-3.896, 11.648, 15.681], [-3.898, 15.539, 15.682], [-0.011, 3.874, 15.687], [-0.009, 7.764, 15.688], [-1.96, 9.706, 15.686], [-5.837, 9.707, 15.683], [-5.841, 13.594, 15.681], [1.936, 5.821, 15.688], [-1.952, 5.82, 15.689], [-1.953, 7.763, 16.93], [-1.957, 11.655, 16.911], [-5.847, 11.651, 16.925], [1.938, 3.873, 16.91], [-1.958, 3.88, 16.927], [-3.91, 9.717, 18.411], [-3.893, 13.594, 18.34], [0.018, 1.892, 18.389], [-0.022, 5.841, 18.355], [-0.007, 9.699, 18.327], [1.088, 8.487, 21.291], [1.731, 5.9, 21.302], [-5.394, 14.972, 21.287], [-2.81, 14.313, 21.289], [-2.154, 11.725, 21.27], [-1.498, 9.136, 21.29], [3.025, 10.427, 21.286], [3.679, 7.847, 21.31], [-3.447, 16.916, 21.271], [-0.85, 16.274, 21.285], [-0.214, 13.665, 21.263], [0.432, 11.066, 21.299], [1.7, 10.55, 23.702], [2.339, 7.956, 23.714], [-4.781, 17.024, 23.706], [-2.198, 16.379, 23.684], [-1.537, 13.788, 23.683], [-0.898, 11.197, 23.716], [-0.252, 8.607, 23.722], [4.287, 9.9, 23.723], [-2.837, 18.971, 23.72], [-4.132, 14.433, 23.722], [0.398, 15.735, 23.717], [1.044, 13.142, 23.695], [2.289, 12.597, 26.089], [2.937, 10.005, 26.089], [3.585, 7.414, 26.089], [-1.598, 18.427, 26.089], [-0.95, 15.836, 26.089], [-0.302, 13.244, 26.089], [0.346, 10.653, 26.089], [0.994, 8.062, 26.089], [1.641, 5.471, 26.089], [-3.541, 16.483, 26.089], [-2.893, 13.892, 26.089], [-2.246, 11.301, 26.089], [1.426, 9.574, 28.355], [2.073, 6.982, 28.355], [-5.053, 16.052, 28.355], [-2.461, 15.404, 28.355], [-1.814, 12.812, 28.355], [-1.166, 10.221, 28.355], [3.369, 11.517, 28.355], [4.017, 8.926, 28.355], [-3.109, 17.995, 28.355], [-0.518, 17.347, 28.355], [0.13, 14.756, 28.355], [0.778, 12.165, 28.355]]}, "structure_relaxed_by_DFT": {"cell_angstrom": [[3.887, 3.887, 0.0], [-7.774, 11.661, 0.0], [0.0, 0.0, 33.855]], "elements": ["Cl", "Cl", "Cl", "Cl", "Cl", "Bi", "Bi", "Bi", "Bi", "Bi", "O", "O", "O", "O", "O", "O", "O", "O", "O", "O", "Bi", "Bi", "Bi", "Bi", "Bi", "Cl", "Cl", "Cl", "Cl", "Cl", "Cl", "Cl", "Cl", "Cl", "Cl", "Bi", "Bi", "Bi", "Bi", "Bi", "O", "O", "O", "O", "O", "O", "O", "O", "O", "O", "Bi", "Bi", "Bi", "Bi", "Bi", "Cl", "Cl", "Cl", "Cl", "Cl", "Pt", "Pt", "Pt", "Pt", "Pt", "Pt", "Pt", "Pt", "Pt", "Pt", "Pt", "Pt", "Pt", "Pt", "Pt", "Pt", "Pt", "Pt", "Pt", "Pt", "Pt", "Pt", "Pt", "Pt", "Pt", "Pt", "Pt", "Pt", "Pt", "Pt", "Pt", "Pt", "Pt", "Pt", "Pt", "Pt", "Pt", "Pt", "Pt", "Pt", "Pt", "Pt", "Pt", "Pt", "Pt", "Pt", "Pt", "Pt"], "positions_angstrom": [[-1.946, 7.771, 5.5], [-1.946, 11.658, 5.5], [-5.833, 11.658, 5.5], [1.941, 3.884, 5.5], [-1.946, 3.884, 5.5], [-3.888, 9.715, 6.869], [-3.888, 13.602, 6.869], [-0.002, 1.941, 6.869], [-0.002, 5.828, 6.869], [-0.002, 9.715, 6.869], [-3.888, 7.771, 8.122], [-3.888, 11.658, 8.122], [-3.888, 15.545, 8.122], [-0.002, 3.884, 8.122], [-0.002, 7.771, 8.122], [-1.945, 9.715, 8.122], [-5.832, 9.715, 8.122], [-5.832, 13.602, 8.122], [1.942, 5.828, 8.122], [-1.945, 5.828, 8.122], [-1.946, 7.771, 9.376], [-1.946, 11.658, 9.376], [-5.833, 11.658, 9.376], [1.941, 3.884, 9.376], [-1.946, 3.884, 9.376], [-3.887, 9.717, 10.712], [-3.887, 13.604, 10.712], [0.0, 1.943, 10.712], [0.0, 5.83, 10.712], [-3.887, 5.83, 10.712], [-1.948, 7.768, 13.048], [-1.948, 11.655, 13.044], [-5.835, 11.654, 13.045], [1.938, 3.881, 13.043], [-1.951, 3.884, 13.045], [-3.893, 9.71, 14.395], [-3.89, 13.592, 14.392], [-0.009, 1.936, 14.387], [-0.006, 5.822, 14.392], [-0.011, 9.715, 14.397], [-3.895, 7.772, 15.658], [-3.892, 11.651, 15.655], [-3.894, 15.541, 15.647], [-0.008, 3.877, 15.651], [-0.006, 7.767, 15.651], [-1.954, 9.712, 15.658], [-5.834, 9.709, 15.655], [-5.838, 13.596, 15.646], [1.938, 5.822, 15.652], [-1.949, 5.824, 15.652], [-1.946, 7.763, 16.908], [-1.952, 11.656, 16.915], [-5.841, 11.656, 16.907], [1.94, 3.874, 16.9], [-1.953, 3.882, 16.905], [-3.908, 9.719, 18.312], [-3.891, 13.6, 18.233], [0.014, 1.909, 18.27], [-0.019, 5.838, 18.246], [-0.004, 9.713, 18.235], [1.106, 8.486, 21.26], [1.752, 5.901, 21.273], [-5.376, 14.973, 21.256], [-2.789, 14.316, 21.248], [-2.137, 11.725, 21.245], [-1.483, 9.136, 21.256], [3.046, 10.431, 21.257], [3.696, 7.844, 21.27], [-3.431, 16.913, 21.242], [-0.838, 16.266, 21.25], [-0.194, 13.664, 21.218], [0.452, 11.072, 21.26], [1.695, 10.55, 23.652], [2.344, 7.954, 23.659], [-4.778, 17.022, 23.656], [-2.192, 16.377, 23.642], [-1.538, 13.786, 23.634], [-0.896, 11.193, 23.654], [-0.249, 8.605, 23.661], [4.286, 9.901, 23.666], [-2.837, 18.969, 23.659], [-4.131, 14.432, 23.657], [0.401, 15.731, 23.652], [1.042, 13.142, 23.644], [2.277, 12.598, 26.014], [2.924, 10.006, 26.014], [3.572, 7.415, 26.014], [-1.61, 18.428, 26.014], [-0.962, 15.837, 26.014], [-0.315, 13.246, 26.014], [0.333, 10.654, 26.014], [0.981, 8.063, 26.014], [1.629, 5.472, 26.014], [-3.554, 16.484, 26.014], [-2.906, 13.893, 26.014], [-2.258, 11.302, 26.014], [1.413, 9.575, 28.281], [2.061, 6.983, 28.281], [-5.065, 16.053, 28.281], [-2.474, 15.405, 28.281], [-1.826, 12.814, 28.281], [-1.178, 10.222, 28.281], [3.356, 11.518, 28.281], [4.004, 8.927, 28.281], [-3.122, 17.996, 28.281], [-0.531, 17.348, 28.281], [0.117, 14.757, 28.281], [0.765, 12.166, 28.281]]}, "notes_on_the_results": {"warnings": ["The ceramic itself would cleave for less than the work of adhesion, at 0.43 J/m²."]}, "run_times": ["search of a film's placings with PET-MAD (108 atoms): 114 s on 16 vCPUs (AMD EPYC).", "r²SCAN+rVV10 relaxation of a slab, 5 runs (48 to 108 atoms): 49 to 284 s each on 16 vCPUs (AMD EPYC).", "r²SCAN+rVV10 levels of a slab (108 atoms): 97 s on 16 vCPUs (AMD EPYC)."]}